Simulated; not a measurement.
{"formula": "Cs2IBr7", "space_group": "I4/mmm", "property": "spin–orbit splittings at the band edges", "method": {"name": "r²SCAN with spin–orbit coupling", "program": "dft", "known_error": "In our tests on 11 semiconductors with no atom heavier than tellurium, r²SCAN's split-off energies were typically 5% under the measured ones (in Carrier and Wei, arXiv:cond-mat/0403409), while its gaps are usually too narrow, and its spin splittings have had only one test against measurement (Sakano et al., arXiv:1205.3005)."}, "notes": ["The bands, and so the gap, were made self-consistent with spin–orbit coupling, with no atom moved.", "The crystal has an inversion, which with time reversal keeps every level twofold, so no band's spins are split.", "Coordinates of k are in the reciprocal axes of the conventional cell.", "The remaining notes are on the crystal's structure and ground state.", "The gap of a halide in r²SCAN+rVV10 is typically 25 to 35% too narrow, by our tests.", "With spin–orbit coupling a gap in r²SCAN+rVV10 is usually too narrow, so it needn't be nearer the real one than the gap without."], "values": {"r²SCAN_gap_without_the_coupling_eV": 1.83, "r²SCAN_gap_with_the_coupling_eV": 1.67, "valence_top_at": "near k = (0.5, 0, 0.33)", "conduction_bottom_at": "near k = (0.5, 0, 0)", "valence_spin_splitting_meV": 0, "valence_spin_splitting_coefficient_α_eV_Å": 0, "conduction_spin_splitting_meV": 0, "conduction_spin_splitting_coefficient_α_eV_Å": 0}, "structure": {"cell": {"a": 8.298, "c": 11.741}, "sites": [["Cs", "4d", 0, 0.5, 0.25], ["I", "2a", 0, 0, 0], ["Br", "2b", 0, 0, 0.5], ["Br", "4e", 0, 0, 0.2826], ["Br", "8h", 0.2295, 0.2295, 0]], "relaxed_in": "r²SCAN+rVV10", "starting_structure": "a calculated one from the Alexandria database"}, "ground_state": {"method": "r²SCAN+rVV10", "program": "dft", "energy_above_hull_meV_per_atom": 50, "magnetic_order": "none"}, "notes_on_the_results": {"notes": ["Without the coupling, the conduction edge at the zone-boundary point k = (0.5, 0, 0.5) has three levels within 228 meV. With it, the second pair of levels there lies 315 meV higher than the first, and the third 373 meV higher. The closest fit to one threefold level has a split-off energy of 290 meV. That doesn't count as a value, since the fit misses one of the levels by 28 meV.", "Without the coupling, the valence edge isn't a threefold level that lies clear of the other bands, so it gets no split-off energy."]}, "run_times": {"this_property": ["r²SCAN single point, 2 runs (10 atoms): 8 s (3×3×3 k-mesh) and 18 s (5×5×5 k-mesh) on 4 vCPUs (Intel Xeon).", "r²SCAN single point with band energies, 4 runs (10 atoms, 3×3×3 k-mesh): from 12 s (bands at 11 k-points) to 21 s (bands at 37 k-points) on 4 vCPUs (Intel Xeon), summing to 72 s.", "r²SCAN+SOC single point with band energies (10 atoms, 3×3×3 k-mesh, with a search for the band edges over many further k-points): 16 s on 16 vCPUs (Intel Xeon).", "Together these used 11 vCPU-minutes."]}}